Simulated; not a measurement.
{"formula": "La2Pd4Zn3Ga", "space_group": "P-4m2", "property": "optical response and colour of a metal", "method": {"name": "r²SCAN", "program": "dft", "known_error": "In our tests on 21 metals, its reflectance near 633 nm missed the measured one by 4 percentage points in the median, but by 19 to 28 in copper, TiN and AuAl₂, and in an earlier test by 38 in VN."}, "notes": ["The spectrum is that of independent particles, without local fields or spin–orbit coupling. The free electrons' damping isn't calculated, but taken as 0.1 eV. The transitions between bands are smeared by 0.1 eV, and their lifetimes, which would smooth peaks and dips, are left out.", "A reflectance is a flat surface's at normal incidence, and the colour is that of its mirror reflection in daylight. They and ε are means over polarisations. The film is free-standing and has that mean ε, and the sunlight is AM1.5G. The sphere is far smaller than the wavelength, and a value for a range is a mean over photon energy.", "r²SCAN misplaces the f levels of La, so the transitions from or to them are unreliable.", "The lowest plasmon is taken as the first energy at which ε₁ rises through zero with an ε₂ under 2, or under 5 if that zero is sharp. The strongest peak of energy loss can lie far higher. Over 8 eV ε₁ often grazes zero, so the plasmon can be many eV wide, and another zero could have counted. Its energy hasn't been tested against measurement."], "values": {"unscreened_plasma_energy_of_free_electrons_eV": 4.18, "least_unscreened_plasma_energy_over_polarisations_eV": 3.1, "polarisation_of_plasmon_and_onset": "across c", "lowest_plasmon_eV": 11.33, "interband_onset_eV": null, "reflectance_percent": {"450 nm": 49, "550 nm": 59, "633 nm": 59, "650 nm": 60}, "permittivity_at_633_nm": {"ε1": -6.3, "ε2": 14}, "interband_ε2": {"0.5 eV": 96, "0.75 eV": 55, "1 eV": 40, "1.25 eV": 23, "1.5 eV": 19, "2 eV": 14, "3 eV": 8.0, "5 eV": 4.6}, "plasmonic_quality_−ε1/ε2_at_633_nm": 0.45, "colour_CIELAB": {"L*": 81, "a*": -2, "b*": 9, "C*": 9}, "sunlight_absorbed_by_an_opaque_piece_percent": 34, "daylight_through_a_10_nm_film_percent": 33, "width_of_hyperbolic_range_eV": 0.0, "absorption_of_a_small_sphere_in_water_um2_per_um3": {"400 to 700 nm": 25, "700 to 1350 nm": 5.0}, "mean_interband_ε2_from_800_to_2500_nm": 42}, "structure": {"cell": {"a": 4.319, "c": 10.378}, "sites": [["La", "2g", 0, 0.5, 0.2477], ["Pd", "1a", 0, 0, 0], ["Pd", "1b", 0.5, 0.5, 0], ["Pd", "2g", 0, 0.5, 0.6304], ["Zn", "1c", 0.5, 0.5, 0.5], ["Zn", "2g", 0, 0.5, 0.8725], ["Ga", "1d", 0, 0, 0.5]], "relaxed_in": "r²SCAN", "starting_structure": "a calculated one from the Alexandria database"}, "ground_state": {"method": "r²SCAN", "program": "dft", "energy_above_hull_meV_per_atom": 29, "magnetic_order": "none"}, "notes_on_the_results": {"notes": ["The free electrons' plasma energy is 4.18 eV (4.6 across c and 3.1 along c). The plasmon is given for light polarised across c, where the crystal conducts best. That polarisation's ε₁ first rises through zero at 6.87 eV, but with an ε₂ of 3.2 that is too damped to count as a plasmon. With such a loss a zero counts only if its width is under a fifth of its energy, and this one's width is 4.88 eV. The lowest zero that is sharp, or has little loss, is the plasmon at 11.33 eV.", "For light polarised across c, the ε₂ of the transitions between bands is already over 1 at 0.3 eV, the lowest energy that is looked at, so no onset is given. A clear window, in which it stays under 1 just above the plasmon, is looked for only where the plasmon lies under 5 eV.", "At 633 nm, depending on the polarisation, it reflects 58% across c and 62% along c, a contrast of 4 points.", "The absorption of a small sphere of it in water has no strong, clear peak between 0.5 and 5 eV, but rises to 102 μm² per μm³ by 5 eV. The sphere's plasmon needs ε₁ near −3.5 and a small ε₂.", "From 2.80 eV to 3.59 eV, ε₁ is negative for one polarisation and positive for another, and that is the widest of several such stretches. But to count as hyperbolic it has to be larger in size than ε₂ in both, and no such range is 0.05 eV wide. Within that stretch it comes nearest at 3.12 eV, where ε is −2.1 + 8.2i across c and 2.3 + 8.5i along c."]}, "run_times": {"this_property": ["r²SCAN single point with independent-particle optics (10 atoms, 294 k-points, 147-point k-mesh for the optics, 175 bands, k·p interpolation between the k-points): 3.0 min on 4 vCPUs (Intel Xeon)."]}}